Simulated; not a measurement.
{"formula": "CsAgInF6", "space_group": "Imma", "property": "altermagnetism and spin splitting", "method": {"name": "r²SCAN", "program": "dft", "known_error": "Its classing of a given order agreed with a second analysis for all 137 antiferromagnets in our tests, and r²SCAN overstated the largest splitting by 40% in the one metal that we set against photoemission (Yang et al., arXiv:2405.12575)."}, "notes": ["These values belong to the calculated collinear order, which may well not be the real one, and another order would have others.", "The remaining notes are on the crystal's structure and ground state.", "r²SCAN can choose the wrong magnetic order, or give one to a crystal that really has none."], "caution": "Some of these results are doubtful; see the notes after them.", "structure": {"cell": {"a": 7.544, "b": 8.098, "c": 11.085}, "sites": [["Cs", "4e", 0, 0.25, 0.6425], ["Ag", "4c", 0.25, 0.25, 0.25], ["In", "4a", 0, 0, 0], ["F", "4e", 0, 0.25, 0.3218], ["F", "4e", 0, 0.25, 0.9526], ["F", "16j", 0.196, 0.0272, 0.1278]], "relaxed_in": "r²SCAN", "starting_structure": "a calculated one from the Materials Project"}, "values": {"is_altermagnet": true, "largest_spin_moment_within_a_sphere_μB": 0.49, "wave_type": "d", "mean_splitting_in_the_top_1_eV_of_filled_states_eV": 0.019, "mean_splitting_in_the_bottom_1_eV_of_empty_states_eV": 0.005, "largest_splitting_in_those_filled_states_eV": 0.116, "is_clearly_below_other_sorts_of_order": false, "best_other_order_less_best_altermagnet_meV_per_magnetic_atom": 0.0}, "ground_state": {"method": "r²SCAN", "program": "dft", "energy_above_hull_meV_per_atom": 36, "magnetic_order": "antiferromagnetic"}, "notes_on_the_results": {"notes": ["In the calculated order, spins are opposed in all of the Ag–Ag pairs at 3.77 Å. The real crystal's pattern can be another.", "It is an altermagnet, of d-wave type. No translation or inversion takes one spin's atoms to the other's, but a twofold rotation does. So the two spins' bands are split, with a sign that changes across two surfaces through Γ. Of the orders that were searched, the best that isn't an altermagnet lies within 1 meV per Ag of it, which is too close to rank. That compares the best order of each sort on the structure and k-points of the search's rougher runs, and so leaves out what each gains by relaxing. The two oppose about the same shares of the near pairs of spins, so a list of orders by those shares may show them as one. An order that alternates from cell to cell is no altermagnet. For each of the 4 distinct ways to double the cell, the one that is most like this order was also run, with no atom moved from this order's own relaxed structure. The lowest of those, which alternates across the (011) planes, lies within 1 meV per Ag of it, which is too close to rank. The energy that is given for the best other order counts the lowest of the doubled cells too.", "The splittings leave out spin–orbit coupling, and are between each band and the same band of the other spin at its k-point. A mean splitting is over a mesh of 251 k-points that is skewed to keep off the planes where symmetry allows no splitting. The largest splitting found in the top 1 eV of the filled states is 0.12 eV, between −0.46 and −0.35 eV from the valence top, at a point near k = (0.39, 0.02, 0.47). Bands are paired in order of energy, which understates a splitting where they cross. Here k is in the reciprocal axes of the conventional cell.", "The remaining notes are on the crystal's structure and ground state.", "Started from a learned potential's guess instead, DFT relaxes the crystal into another form, with space group C2/c and 18.80 Å³ per atom, which is 5 meV per atom lower.", "Without a U, the gap in r²SCAN of a compound with moments on an open d shell can be several times too narrow."]}, "run_times": {"this_property": ["r²SCAN single point with band energies (18 atoms, 5×5×5 k-mesh, bands at 125 k-points, spin-polarised): 19 s on 16 vCPUs (AMD EPYC).", "r²SCAN single point, 5 runs (spin-polarised): from 15 s (18 atoms, 4×4×4 k-mesh) to 41 s (36 atoms, 32 k-points) on 16 vCPUs, summing to 2.2 min.", "Together these used 40 vCPU-minutes."]}}